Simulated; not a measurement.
{"material": "amorphous SiO₂/largely crystalline HfO₂ with an oxide layer of 50% Al and 50% Be, at 3.6×10¹⁴ cations/cm²", "family": "thinner and thicker dipole layers between amorphous silica and largely crystalline hafnia", "design": {"dopant": "Be", "codopant": "Al", "share": 50, "cations": 4}, "added_cations_1e14_per_cm2": {"Al": 1.81, "Be": 1.81}, "method": "Learned potentials made this structure. NEP89 quenched the two films, and PET-MAD relaxed them, and then, with every mass set to 25 u, melted the middle of the stack at 5000 K, held it at 3200 K for 4.5 ps, cooled it to 1400 K in 9 ps and then to 100 K, and relaxed it. r²SCAN at 500 eV (PAW, Γ point, dipole correction) then relaxed it for up to 12 steps, towards 0.12 eV/Å. Atoms tagged 0 stayed where the potentials put them, and those tagged 2 moved as one body. The undoped stacks' and crystalline oxides' values were calculated beforehand in the DFT code, with the same PAW files. A threshold shift is the vacuum step of a blank, which is the same stack with a layer of HfO₂, less this stack's. The blank's layer has as many cations as this one. What HSE06 adds to the blank is taken from a blank with eight. No cell was tested for whether bonds still join the silica to the hafnia.", "check_against_measurements": "At this dose the method failed its check. With La, Al and Y, mean shifts from the blank were 0.165 V off, where predicting no shift gives 0.166, though the three came out in the measured order. From the stack with no layer, which wasn't the check's zero, they were 0.05 V off. The measured values were interpolated or scaled from other doses, and the other elements and quantities are unchecked at this one. Measured with Al alone, in other stacks: +40 mV for each 10¹⁴/cm² (Suarez-Segovia et al., IEEE Electron Device Letters), and +0.12 V for 0.56 nm of its oxide (Zheng et al., IEEE Transactions on Electron Devices, 2022). No measured shift was compared for Be.", "limits": "There is no silicon channel, gate metal or fixed charge, and the layer was put at the interface by hand. The potentials have no explicit long-range electrostatics. PET-MAD's energies favour large dipoles more than r²SCAN's do, so it probably exaggerates differences between layers. The slab's free faces can set its gap. The melt's height is fixed by an assumed volume for each oxide, which the added thickness mostly repeats.", "note": "This is one small glass. Its step scatters from glass to glass by 0.6 to 1.2 V, depending on the layer, so only the mean of many is a prediction. A state's shares are as the DFT code divides it among the atoms, and another division would give other shares.", "zero_of_the_shifts": "The blank only adds HfO₂ to HfO₂, which should shift nothing, yet its vacuum step lies 0.21 ± 0.05 V from that of the stack with no layer, for an unknown cause. So the zero of these shifts is unsure by about that much, and those from the blank were mostly more negative than the measured ones.", "threshold_shift_of_all_cells_V": {"mean": 0.135, "standard_error": 0.071, "cells": 126, "mean_from_the_stack_with_no_layer": 0.341}, "r2SCAN": {"vacuum_step_hafnia_less_silica_eV": -1.632, "slab_gap_eV": 4.348, "highest_filled_state_shares": {"Si": 0.02, "O": 0.94, "Hf": 0.01, "Al": 0.0, "Be": 0.01}, "lowest_empty_state_shares": {"Si": 0.0, "O": 0.4, "Hf": 0.6, "Al": 0.0, "Be": 0.0}, "threshold_shift_V": 0.074, "largest_force_left_eV_per_angstrom": 0.109, "dopants": {"Al": {"effective_coordination_number": 3.99, "oxygen_bond_angstrom": 1.792, "share_of_its_oxygens_on_Si": 0.38, "share_of_its_oxygens_on_Hf": 0.62}, "Be": {"effective_coordination_number": 3.38, "oxygen_bond_angstrom": 1.58, "share_of_its_oxygens_on_Si": 0.5, "share_of_its_oxygens_on_Hf": 0.67}}, "Si_O_Si_bridges": 43, "oxygens_on_one_Si": 10, "O_O_bonds": 0}, "structure_from_the_learned_potentials": {"cell_angstrom": [10.5, 10.5, 28.0], "elements": "Si O Si O Si O Si Si O O O Si O Si O O O Si O O O O Si O Si O O O O Si O O O O O O Si Si Si Si Si O O O O O Si O O O O O O O O O Si O O O Si Si O O O Si O Si O O Si Si O O Hf Hf O O Hf O Hf O O O O Hf Hf O Hf O Hf O O Hf O O O O O Hf O Hf O O O O Hf O O O O Hf O O Hf O O Hf Hf O O Hf O Hf Hf O Hf O O O Hf O O O Hf O O O O O O Hf Hf O O Al Al O O O Be Be O", "tags": "010100001111110111111101100110010010111010000111100000100001010011010010121221122121122112221112211121211111221211112211122212121221221222121222111111111", "positions_angstrom": [[3.743, 9.258, 7.585], [5.306, 3.37, 11.271], [0.996, 9.025, 6.744], [6.383, 7.372, 12.967], [5.669, 6.847, 7.752], [3.729, 0.395, 7.799], [1.188, 6.043, 6.424], [9.689, 3.949, 6.193], [7.612, 10.2, 12.435], [9.893, 9.006, 12.347], [0.214, 5.27, 15.175], [8.727, 1.269, 9.598], [1.322, 7.76, 10.739], [10.263, 3.206, 11.042], [6.398, 7.084, 9.177], [6.359, 8.556, 15.418], [5.663, 0.798, 10.946], [7.042, 5.892, 12.789], [0.063, 4.617, 10.325], [8.843, 2.575, 10.563], [6.352, 1.93, 13.198], [1.922, 8.787, 13.32], [3.985, 4.706, 6.546], [1.308, 1.013, 12.734], [6.202, 0.479, 12.466], [5.349, 4.508, 5.62], [6.988, 3.467, 7.454], [9.076, 10.431, 10.364], [3.328, 1.716, 11.019], [10.188, 5.199, 8.859], [9.614, 4.097, 7.82], [0.912, 2.229, 10.491], [8.946, 6.193, 9.143], [3.477, 3.138, 6.784], [10.355, 3.211, 12.683], [4.702, 2.614, 8.866], [5.45, 3.272, 12.888], [5.688, 8.434, 13.973], [4.78, 2.1, 10.434], [4.295, 1.884, 7.482], [0.41, 2.049, 13.675], [2.595, 9.152, 6.436], [4.532, 5.652, 7.796], [8.241, 4.316, 5.488], [0.747, 9.041, 8.355], [0.744, 6.539, 13.165], [1.794, 7.453, 12.28], [8.057, 8.101, 10.76], [9.637, 10.023, 16.912], [8.18, 1.117, 6.45], [0.695, 7.567, 6.077], [9.844, 1.242, 8.459], [0.072, 10.287, 6.256], [0.232, 5.026, 5.607], [1.753, 10.238, 10.461], [2.716, 5.594, 6.021], [6.854, 4.629, 6.302], [5.634, 1.477, 6.669], [7.288, 1.22, 8.86], [6.022, 4.73, 13.34], [9.772, 1.103, 6.808], [8.627, 9.389, 11.478], [5.046, 8.304, 7.249], [3.22, 8.6, 8.978], [7.332, 5.65, 11.206], [7.704, 6.717, 10.044], [6.85, 6.189, 6.812], [1.742, 8.862, 9.635], [0.929, 5.877, 8.036], [10.278, 2.436, 6.009], [1.86, 1.139, 11.174], [7.044, 1.832, 7.364], [6.933, 8.304, 18.034], [3.077, 3.081, 20.5], [3.031, 3.556, 15.191], [1.828, 6.573, 22.086], [5.932, 4.827, 22.51], [9.197, 6.471, 16.915], [3.213, 10.202, 18.377], [0.682, 4.824, 22.512], [1.829, 3.075, 22.086], [4.304, 1.347, 18.913], [8.327, 3.074, 20.5], [1.897, 1.277, 17.871], [7.066, 4.71, 18.153], [9.74, 8.323, 20.982], [7.079, 3.075, 22.086], [4.26, 9.792, 16.691], [3.314, 3.038, 18.277], [0.684, 8.324, 22.506], [4.491, 8.327, 20.982], [5.606, 10.077, 20.696], [3.95, 4.914, 18.822], [3.078, 6.727, 18.341], [5.306, 9.888, 13.288], [0.684, 1.325, 22.509], [8.326, 6.578, 20.499], [9.568, 2.955, 16.881], [1.891, 8.77, 17.783], [8.233, 10.12, 18.4], [3.125, 4.828, 22.458], [7.952, 6.461, 18.44], [0.354, 6.572, 20.696], [1.288, 2.509, 14.957], [4.252, 8.394, 18.936], [9.616, 1.252, 18.827], [0.244, 1.224, 16.751], [9.48, 8.279, 18.843], [0.356, 3.075, 20.696], [3.075, 10.074, 20.498], [9.89, 1.028, 14.432], [9.741, 4.823, 20.983], [1.584, 7.326, 15.638], [4.153, 7.206, 16.732], [0.17, 9.634, 14.019], [1.444, 10.191, 15.575], [8.376, 1.329, 22.458], [1.827, 10.074, 22.083], [2.902, 8.719, 15.475], [1.129, 6.356, 17.98], [1.868, 3.89, 17.112], [9.741, 1.326, 20.982], [5.933, 1.325, 22.511], [7.077, 6.576, 22.085], [8.124, 2.983, 18.387], [3.126, 8.325, 22.456], [0.085, 8.056, 17.034], [3.125, 1.327, 22.451], [2.948, 5.422, 14.536], [8.373, 4.826, 22.454], [4.491, 4.826, 20.983], [9.497, 4.756, 18.897], [8.376, 8.326, 22.458], [8.325, 10.077, 20.5], [0.086, 4.811, 17.128], [5.605, 3.076, 20.697], [3.076, 6.576, 20.499], [5.934, 8.328, 22.509], [7.162, 1.251, 18.063], [0.352, 10.074, 20.696], [8.374, 5.819, 13.631], [4.493, 1.325, 20.98], [7.079, 10.076, 22.087], [5.605, 6.577, 20.695], [4.214, 7.766, 14.219], [5.475, 8.424, 16.961], [9.786, 6.49, 14.234], [4.043, 3.007, 13.615], [3.165, 6.653, 12.204], [4.27, 3.022, 16.576], [1.507, 6.048, 14.648], [3.702, 6.412, 13.58], [9.784, 8.136, 14.993]]}, "structure_after_r2SCAN": {"cell_angstrom": [10.5, 10.5, 28.0], "elements": "Si O Si O Si O Si Si O O O Si O Si O O O Si O O O O Si O Si O O O O Si O O O O O O Si Si Si Si Si O O O O O Si O O O O O O O O O Si O O O Si Si O O O Si O Si O O Si Si O O Hf Hf O O Hf O Hf O O O O Hf Hf O Hf O Hf O O Hf O O O O O Hf O Hf O O O O Hf O O O O Hf O O Hf O O Hf Hf O O Hf O Hf Hf O Hf O O O Hf O O O Hf O O O O O O Hf Hf O O Al Al O O O Be Be O", "tags": "010100001111110111111101100110010010111010000111100000100001010011010010121221122121122112221112211121211111221211112211122212121221221222121222111111111", "positions_angstrom": [[3.743, 9.258, 7.585], [5.338, 3.449, 11.254], [0.996, 9.025, 6.744], [6.494, 7.474, 12.978], [5.669, 6.847, 7.752], [3.729, 0.395, 7.799], [1.188, 6.043, 6.424], [9.689, 3.949, 6.193], [7.617, 10.26, 12.398], [9.874, 9.037, 12.414], [0.374, 5.35, 15.2], [8.732, 1.294, 9.599], [1.347, 7.791, 10.751], [10.25, 3.223, 11.039], [6.398, 7.084, 9.177], [6.489, 8.638, 15.427], [5.621, 0.859, 10.982], [7.147, 5.985, 12.822], [0.077, 4.629, 10.325], [8.82, 2.621, 10.548], [6.447, 2.026, 13.166], [2.025, 8.87, 13.262], [3.985, 4.706, 6.546], [1.344, 1.051, 12.722], [6.228, 0.561, 12.477], [5.349, 4.508, 5.62], [6.988, 3.467, 7.454], [9.152, 10.5, 10.409], [3.301, 1.84, 11.018], [10.188, 5.199, 8.859], [9.614, 4.097, 7.82], [0.862, 2.215, 10.474], [8.946, 6.193, 9.143], [3.477, 3.138, 6.784], [10.375, 3.233, 12.681], [4.702, 2.614, 8.866], [5.535, 3.362, 12.868], [5.797, 8.523, 13.995], [4.772, 2.171, 10.449], [4.295, 1.884, 7.482], [0.493, 2.113, 13.683], [2.595, 9.152, 6.436], [4.532, 5.652, 7.796], [8.241, 4.316, 5.488], [0.747, 9.041, 8.355], [0.86, 6.614, 13.196], [1.891, 7.512, 12.274], [8.098, 8.18, 10.691], [9.836, 10.136, 16.964], [8.18, 1.117, 6.45], [0.695, 7.567, 6.077], [9.844, 1.242, 8.459], [0.072, 10.287, 6.256], [0.232, 5.026, 5.607], [1.81, 10.272, 10.439], [2.716, 5.594, 6.021], [6.854, 4.629, 6.302], [5.634, 1.477, 6.669], [7.288, 1.22, 8.86], [6.117, 4.812, 13.339], [9.772, 1.103, 6.808], [8.654, 9.436, 11.483], [5.046, 8.304, 7.249], [3.22, 8.6, 8.978], [7.42, 5.734, 11.244], [7.728, 6.767, 10.037], [6.85, 6.189, 6.812], [1.753, 8.884, 9.634], [0.929, 5.877, 8.036], [10.278, 2.436, 6.009], [1.869, 1.178, 11.149], [7.044, 1.832, 7.364], [7.148, 8.434, 18.051], [3.284, 3.206, 20.534], [3.168, 3.653, 15.192], [2.035, 6.698, 22.12], [6.138, 4.952, 22.544], [9.412, 6.582, 16.952], [3.42, 10.324, 18.413], [0.888, 4.949, 22.547], [2.035, 3.2, 22.12], [4.501, 1.468, 18.94], [8.533, 3.2, 20.535], [2.106, 1.36, 17.859], [7.292, 4.83, 18.189], [9.947, 8.448, 21.016], [7.285, 3.201, 22.121], [4.456, 9.914, 16.725], [3.537, 3.156, 18.272], [0.891, 8.449, 22.541], [4.697, 8.452, 21.016], [5.812, 10.202, 20.731], [4.155, 5.026, 18.845], [3.286, 6.846, 18.378], [5.366, 9.986, 13.357], [0.89, 1.451, 22.543], [8.532, 6.703, 20.534], [9.775, 3.068, 16.918], [2.134, 8.854, 17.774], [8.435, 10.239, 18.442], [3.331, 4.954, 22.492], [8.173, 6.575, 18.475], [0.561, 6.697, 20.731], [1.431, 2.586, 14.92], [4.48, 8.518, 18.964], [9.825, 1.376, 18.872], [0.438, 1.326, 16.757], [9.697, 8.395, 18.878], [0.563, 3.201, 20.73], [3.282, 10.2, 20.533], [10.015, 1.089, 14.482], [9.948, 4.948, 21.017], [1.772, 7.411, 15.657], [4.354, 7.32, 16.774], [0.309, 9.696, 14.0], [1.582, 10.245, 15.589], [8.582, 1.454, 22.492], [2.034, 10.199, 22.118], [3.082, 8.815, 15.544], [1.348, 6.452, 18.007], [2.049, 3.951, 17.12], [9.948, 1.451, 21.017], [6.14, 1.45, 22.546], [7.284, 6.701, 22.119], [8.34, 3.096, 18.418], [3.332, 8.451, 22.491], [0.286, 8.177, 17.055], [3.332, 1.452, 22.486], [3.088, 5.505, 14.536], [8.579, 4.952, 22.489], [4.697, 4.952, 21.017], [9.713, 4.881, 18.931], [8.583, 8.451, 22.492], [8.532, 10.202, 20.535], [0.29, 4.922, 17.16], [5.811, 3.201, 20.732], [3.282, 6.701, 20.534], [6.14, 8.453, 22.543], [7.38, 1.371, 18.107], [0.559, 10.2, 20.731], [8.474, 5.927, 13.682], [4.7, 1.451, 21.015], [7.286, 10.201, 22.122], [5.811, 6.703, 20.729], [4.33, 7.834, 14.234], [5.668, 8.545, 17.005], [9.915, 6.566, 14.277], [4.14, 3.076, 13.608], [3.268, 6.722, 12.195], [4.447, 3.133, 16.556], [1.654, 6.15, 14.667], [3.822, 6.494, 13.567], [9.964, 8.21, 15.035]]}, "run_times": ["melt and quench of 2 cells with the learned potential PET-MAD, 64 runs (153 atoms): 2,022 to 5,559 s each on 4 vCPUs (AMD EPYC, Intel Xeon).", "r²SCAN relaxation, 128 runs (153 atoms): 87 to 717 s each on 16 vCPUs (AMD EPYC, Intel Xeon).", "HSE06 single point, 4 runs (153 atoms): 352 to 826 s each on 16 vCPUs (AMD EPYC, Intel Xeon)."]}